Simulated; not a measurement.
{"formula": "Ta2O5", "space_group": "Cmcm", "property": "quasiparticle band gap", "method": {"name": "G₀W₀ from r²SCAN, without phonons or spin–orbit coupling, but for the values that name the coupling", "program": "dft", "known_error": "In our tests on 47 oxides of early transition metals, G₀W₀ from r²SCAN was nearly always too wide: by 0.3 eV on average against ten band gaps, and by 1.2 against 37 edges of absorption. With Ti, V or Cr that is probably partly because our basis is incomplete."}, "notes": ["For the gap with spin–orbit coupling, each band edge is moved as the coupling moves it in r²SCAN.", "Excitons absorb light below this gap: by some tens of meV in a covalent semiconductor, by up to several tenths of an eV in an oxide, and by 1 to 4 eV where molecular ions or separate groups, such as NO₂⁻ or VO₄³⁻, hold them.", "The DFT code gives the quasiparticle levels, and our own scripts extrapolate them in plane waves and k-points and interpolate them onto a denser mesh of k-points.", "Coordinates of k are in the reciprocal axes of the conventional cell."], "caution": "The crystal's structure or ground state is in some doubt; see the notes after the results.", "structure": {"cell": {"a": 3.805, "b": 10.021, "c": 10.308}, "sites": [["Ta", "8f", 0, 0.1319, 0.0731], ["O", "4c", 0, 0.1904, 0.25], ["O", "8f", 0, 0.0465, 0.6108], ["O", "8f", 0, 0.3206, 0.5438]], "relaxed_in": "r²SCAN", "starting_structure": "a calculated one from the Alexandria database"}, "values": {"band_gap_eV": 5.22, "gap_type": "indirect", "valence_top_at": "Γ", "conduction_bottom_at": "zone-boundary point k = (0, 1, 0)", "least_direct_gap_eV": 5.37, "least_direct_gap_at": "Γ", "numerical_error_eV": 0.08, "quasiparticle_weight_at_valence_top": 0.76, "quasiparticle_weight_at_conduction_bottom": 0.81, "gap_between_the_same_states_in_r²SCAN_eV": 3.64, "gap_between_the_same_states_with_bare_exchange_eV": 13.7, "band_gap_with_spin_orbit_eV": 5.22, "least_direct_gap_with_spin_orbit_eV": 5.35}, "measured": ["Measured on Ta2O5 (phase not stated): band gap 4.0 eV.", "Measured on Ta2O5 (Amm2): band gap 4.0 eV (powder, diffuse reflectance).", "Measured on Ta2O5 (phase not stated): band gap 4.0 eV (approximate).", "Measured on Ta2O5 (phase not stated): band gap 3.9 eV."], "ground_state": {"method": "r²SCAN", "program": "dft", "energy_above_hull_meV_per_atom": 79, "band_gap_eV": 3.64, "band_gap_with_spin_orbit_eV": 3.63, "magnetic_order": "none"}, "notes_on_the_results": {"notes": ["On 24 k-points, with the screening and the empty bands cut off at 100 eV, G₀W₀'s gap is an unconverged 4.86 eV. Extrapolating the mesh, from 12 and 24 points, changes that by −0.01 eV. Extrapolating the basis, by runs with harder PAW files and cutoffs of up to 260 eV on a coarser mesh, and by a remainder that is fitted to higher cutoffs in small cells, changes it by +0.37 eV. The numerical error is about ±0.08 eV, mostly from the basis.", "Spin–orbit coupling changes r²SCAN's gap by under 0.02 eV.", "The remaining notes are on the crystal's structure and ground state.", "The crystal lies 79 meV per atom above another structure of this formula, one built by analogy with a form of Nb₂O₅, in space group C2/c.", "Another structure of this formula, one from the Materials Project in space group C2/m, lies 65 meV per atom below the crystal."]}, "run_times": {"this_property": ["G₀W₀@r²SCAN quasiparticle energies with their ground state, 5 runs (14 atoms): from 14 s (4 k-points, 502 bands, 100 eV screening cutoff) to 95 s (24 k-points, 502 bands, 100 eV screening cutoff) on 4 vCPUs (Intel Xeon), summing to 4.6 min.", "G₀W₀@r²SCAN quasiparticle energies with their ground state (14 atoms, 4 k-points, 1,955 bands, 260 eV screening cutoff): 25 s on 16 vCPUs (AMD EPYC).", "r²SCAN single point with band energies (14 atoms, 48 k-points, bands at 9 k-points): 9 s on 4 vCPUs (Intel Xeon).", "r²SCAN+SOC single point with band energies (14 atoms, 48 k-points, with a search for the band edges over many further k-points): 12 s on 16 vCPUs (Intel Xeon).", "Together these used 29 vCPU-minutes."]}}